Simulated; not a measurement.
{"formula": "U2PH2S", "space_group": "P-3m1", "property": "electric field gradients and quadrupole couplings", "method": {"name": "r²SCAN", "program": "dft", "known_error": "In our tests on 74 crystals, none a known magnet or with a U, 83 quadrupole couplings lay typically 10% from the measured ones, but small ones can be far off, and in four salts with nearly degenerate d orbitals Fe's Mössbauer splittings were mostly 1.6 to 3 times too large."}, "notes": ["The gradients are for atoms at rest. Vzz is the tensor's principal value of largest size. A coupling is the size of eQVzz/h, for the isotope's tabulated quadrupole moment Q (Stone, IAEA, INDC(NDS)-0833, 2021).", "Spin–orbit coupling is left out, which can move the gradients at and beside U. In our tests it moved some heavy elements' by next to nothing, and Bi's in Bi₂Se₃ by over half.", "The gradients are those of the magnetic state, whose order, uneven filling of the orbitals or slight distortion can give a site a gradient or an asymmetry that the structure's symmetry forbids. Where it makes a site's atoms differ, the largest is given. An NQR line leaves out the hyperfine field of that order, which would split it.", "Our tests had no ²H.", "The remaining notes are on the crystal's structure and ground state.", "A partly filled 5f shell has several states in r²SCAN, and a calculation can end in one that is up to 0.1 eV per atom above the lowest, with another gap and another ranking of the magnetic orders. In our tests, r²SCAN's volumes for metals with moments on uranium ran from 4% too small to 7% too large.", "DFT can miss strong correlation in the 5f bands of uranium, so the real states at the Fermi level may be quite different.", "r²SCAN can give a metal moments that are too large, or that the real one lacks, and can choose the wrong order."], "caution": "Some of these results are doubtful; see the notes after them.", "values": {"sites": {"U": {"Vzz_1e21_V_per_m2": null}, "P": {"Vzz_1e21_V_per_m2": -0.72, "asymmetry": 0.0}, "H": {"Vzz_1e21_V_per_m2": -0.53, "asymmetry": 0.0, "isotope": "2H", "quadrupole_coupling_size_MHz": 0.037, "highest_NQR_line_MHz": 0.028}, "S": {"Vzz_1e21_V_per_m2": 0.6, "asymmetry": 0.0, "Vzz_axis": "along c", "isotope": "33S", "quadrupole_coupling_size_MHz": 1.0, "highest_NQR_line_MHz": 0.502}}}, "structure": {"cell": {"a": 3.852, "c": 7.422}, "sites": [["U", "2d", "1/3", "2/3", 0.2473], ["P", "1a", 0, 0, 0], ["H", "2d", "1/3", "2/3", 0.7469], ["S", "1b", 0, 0, 0.5]], "relaxed_in": "r²SCAN", "starting_structure": "a calculated one from the Alexandria database"}, "ground_state": {"method": "r²SCAN", "program": "dft", "energy_above_hull_meV_per_atom": 0, "magnetic_order": "antiferromagnetic"}, "notes_on_the_results": {"notes": ["In 10²¹ V/m², Vzz comes out as +26.5 (asymmetry 0.00) at U. That isn't given as a value, since the f shell may be partly filled, and this calculation can't be relied on for which of its orbitals are filled.", "By Löwdin's projections, S's p orbital along the axis of Vzz holds 1.47 electrons, and the two across it 1.51 each on average. These counts move charge from anions to cations, so they compare only between sites with like neighbours, and to about 0.03 electron. In our tests an imbalance of under 0.2 electron followed the gradient poorly.", "At P and H, a coarser mesh of k-points may change the gradient by up to a quarter, or by 0.04 × 10²¹ V/m² where it is small.", "The remaining notes are on the crystal's structure and ground state.", "The ground state's moments on uranium are the spins alone, without the orbital moments that spin–orbit coupling brings. The real moments on uranium, and their order, may be quite different, and in many such metals they vanish."]}, "run_times": {"this_property": ["r²SCAN single point with electric field gradients, 2 runs (12 atoms, spin-polarised): 35 s (676 k-points) and 45 s (1,445 k-points) on 16 vCPUs (Intel Xeon).", "r²SCAN single point (12 atoms, 676 k-points, spin-polarised): 47 s on 16 vCPUs (Intel Xeon).", "Together these used 34 vCPU-minutes."]}}